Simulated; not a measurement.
{"formula": "Zr5CoPb3", "space_group": "P6_3/mcm", "property": "vacancy", "of": {"defect": "Zr vacancy", "site": ["Zr", "4d", "1/3", "2/3", 0], "charge": 0}, "method": {"name": "r²SCAN supercell, relaxed in a fixed cell", "program": "dft", "known_error": "In 25 pure metals the vacancy's energy was 0.3 eV from the measured one on average and up to 1.1 eV off; no alloy or metallic compound was checked, and of magnetic compounds only two oxides, whose O vacancies were 0.3 and 0.9 eV too high."}, "notes": ["It is in a ferromagnetic supercell of 54 atoms that repeats every 10.6 Å.", "In the compound the chemical potential of Zr is at most its element's, and wherever it is lower, the vacancy costs less by as much.", "An element's sites are numbered in the order in which the structure lists them.", "The values leave out spin–orbit coupling.", "The remaining notes are on the crystal's structure and ground state.", "r²SCAN can give a metal moments that are too large, or that the real one lacks, and can choose the wrong order."], "structure": {"cell": {"a": 8.772, "c": 5.904}, "sites": [["Zr", "4d", "1/3", "2/3", 0], ["Zr", "6g", 0.2448, 0, 0.25], ["Co", "2b", 0, 0, 0], ["Pb", "6g", 0.6054, 0, 0.25]], "relaxed_in": "r²SCAN", "starting_structure": "a calculated one from the Open Quantum Materials Database"}, "values": {"formation_energy_with_its_atom_put_in_its_element_eV": 1.55, "the_same_with_no_atom_moved_eV": 1.73, "element_as": "ω-Zr (space group P6/mmm, lower in r²SCAN than its usual form)", "change_of_net_moment_muB": 0.1}, "ground_state": {"method": "r²SCAN", "program": "dft", "energy_above_hull_meV_per_atom": 0, "magnetic_order": "ferromagnetic"}, "notes_on_the_results": {"notes": ["Of the sites that DFT relaxed, the cheapest is Zr1.", "Relaxing moves the nearest atoms: 2 Zr by 0.09 Å inwards; 6 Pb by 0.07 Å inwards.", "A learned potential (PET-OMat) gave DFT its first guesses, and found no other low minimum by pushing the atoms around this vacancy. Also relaxed: Zr2, 0.48 eV higher (its largest move is Co's 0.68 Å and its shortest new contact is Co–Co at 2.46 Å). That comparison is only on the relaxation's coarser k-points."]}, "run_times": {"this_property": ["The learned potential PET-OMat, relaxations of a supercell with a vacancy (53 atoms, 2 defect positions): 35 s on 16 vCPUs (Intel Xeon).", "r²SCAN relaxation in a fixed cell, 5 runs (3×3×3 k-mesh, spin-polarised): from 90 s (54 atoms, 4 steps) to 5.5 min (53 atoms, 14 steps) on 16 vCPUs (AMD EPYC), summing to 17 min.", "r²SCAN single point, 4 runs (spin-polarised): from 28 s (18 atoms, 384 k-points) to 2.5 min (53 atoms, 3×3×3 k-mesh) on 16 vCPUs (AMD EPYC), summing to 6.2 min.", "r²SCAN single point (18 atoms, 81 k-points, spin-polarised): 20 s on 4 vCPUs (AMD EPYC).", "Together these used 6.5 vCPU-hours.", "Its runs, timed or not, include those on the perfect crystal, but not any shared ones behind its element's energy."]}}